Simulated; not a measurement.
{"formula": "TiSbSe3", "space_group": "Pnma", "property": "Bader charges", "method": {"name": "r²SCAN+rVV10, with Bader's analysis of the density", "program": "our DFT code", "known_error": "In our tests on over 100 crystals, our DFT code's and VASP's mean charges of an element differed by 0.01 e in the median, and by about 0.3 e at most, in perchlorates, where our DFT code's match a calculation with all the electrons."}, "notes": ["Sites are numbered by element in the order of the structure's list, and are given only where an element's atoms differ by 0.05 e or more.", "A Bader charge is not an oxidation state: in a salt it's usually smaller, and in an alloy it also counts how the atoms share the space.", "Our own script averages the atoms' charges, and gives any maximum of the density on a bond between two like atoms of a non-metal or metalloid to those atoms.", "Electrons between the atoms, as in an electride, count as an atom's unless the density has a maximum there.", "The values leave out spin–orbit coupling.", "The remaining notes are on the crystal's structure and ground state.", "r²SCAN+rVV10 can give a metal moments that are too large, or that the real one lacks, and can choose the wrong order."], "caution": "The crystal's structure or ground state is in some doubt; see the notes after the results.", "structure": {"cell": {"a": 9.087, "b": 3.777, "c": 14.263}, "sites": [["Ti", "4c", 0.1309, 0.25, 0.0408], ["Sb", "4c", 0.032, 0.25, 0.6497], ["Se", "4c", 0.0146, 0.25, 0.8812], ["Se", "4c", 0.1748, 0.25, 0.4878], ["Se", "4c", 0.2823, 0.25, 0.2035]], "relaxed_in": "r²SCAN+rVV10", "starting_structure": "a calculated one from the Alexandria database"}, "values": {"mean_charges_e": {"Ti": 1.58, "Sb": 0.99, "Se": -0.86}, "charges_of_unlike_sites_e": {"Se1": -1.03, "Se2": -0.86, "Se3": -0.68}, "mean_basin_volumes_Å3": {"Ti": 10.5, "Sb": 24.9, "Se": 29.0}}, "ground_state": {"method": "r²SCAN+rVV10", "program": "our DFT code", "energy_above_hull_meV_per_atom": 45, "magnetic_order": "ferromagnetic", "kind_of_order_is_decided_in_this_method": false}, "notes_on_the_results": {"notes": ["The remaining notes are on the crystal's structure and ground state.", "The magnetic order is undecided, since the lowest states are too close to rank with confidence.", "The ground state's bands, in r²SCAN+rVV10, touch or overlap only slightly, and that functional can close a real gap."]}, "run_times": {"this_property": ["Our DFT code, r²SCAN+rVV10 single point with Bader charges (20 atoms, 216 k-points, spin-polarised): 2.0 min on 16 vCPUs (AMD EPYC)."]}}